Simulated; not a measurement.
{"formula": "K2PdTe3O12", "space_group": "R-3m", "property": "band gap under pressure", "method": {"name": "r²SCAN, from cells of slightly less and more volume with the shape and atoms relaxed, at 0 K", "program": "dft", "known_error": "In our tests of r²SCAN on nine mostly stiff crystals without moments, the gap's dE/d ln V was on average 1.0 eV from the measured one and its dE/dP 7 meV per GPa, though a soft crystal's error per GPa can be many times that."}, "notes": ["The slopes leave out spin–orbit coupling, which can change them.", "The remaining notes are on the crystal's structure and ground state.", "In our tests on compounds of Rh, Ir, Pd, Pt or Au with oxygen or a halogen, the gap in r²SCAN was typically 30 to 50% narrower than HSE06's, which may itself be too wide."], "values": {"gap_slope_with_pressure_meV_per_GPa": 54.4, "gap_slope_with_log_volume_eV": -6.21, "least_direct_gap_slope_with_log_volume_eV": -6.28, "hydrostatic_bulk_modulus_GPa": 114}, "structure": {"cell": {"a": 7.202, "c": 17.04}, "sites": [["K", "6c", 0, 0, 0.3709], ["Pd", "3a", 0, 0, 0], ["Te", "9d", 0.5, 0, 0.5], ["O", "18h", 0.1314, 0.8686, 0.1902], ["O", "18h", 0.1379, 0.8621, 0.942]], "relaxed_in": "r²SCAN", "starting_structure": "a guess, made by putting other elements into another crystal's structure, and relaxing or resizing it with learned potentials"}, "ground_state": {"method": "r²SCAN", "program": "dft", "energy_above_hull_meV_per_atom": 0, "band_gap_eV": 1.74, "band_gap_with_spin_orbit_eV": 1.7, "magnetic_order": "none"}, "notes_on_the_results": {"notes": ["With 2% less and more volume (steps of 0.02 in ln V), and the shape and atoms relaxed, the pressure changes by +2.37 and −2.19 GPa, which is a bulk modulus of 114 GPa. Each 1% of volume changes a by 0.28% and c by 0.44%.", "The r²SCAN gap changes by +125 meV when squeezed and by −123 meV when stretched, so dE/d ln V is −6.21 eV and dE/dP is 54.4 meV per GPa.", "The least direct gap changes by +126 meV when squeezed and by −125 meV when stretched, so its dE/d ln V is −6.28 eV and its dE/dP is 55.0 meV per GPa."]}, "run_times": {"this_property": ["r²SCAN relaxation in a fixed cell, 5 runs (18 atoms, 175 k-points): from 5 s (2 steps) to 29 s (4 steps) on 16 vCPUs, summing to 68 s.", "r²SCAN single point with band energies, 3 runs (18 atoms, 50 k-points): from 5 s (bands at 15 k-points) to 7 s (bands at 26 k-points) on 4 vCPUs (AMD EPYC), summing to 17 s.", "Together these used 19 vCPU-minutes."]}}